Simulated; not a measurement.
{"formula": "Ba2ScSbO6", "space_group": "Fm-3m", "property": "point defect", "of": {"defect": "Si on Sb's site"}, "method": {"name": "r²SCAN supercell at one k-point, searched from several starting structures in PBEsol, relaxed in VASP, given its energies by single points in our DFT code, corrected for its size, and set against HSE06's band edges", "program": "VASP 6.6.1 for the supercells' structures, with our DFT code for their energies, our DFT code for the band edges and the permittivity, and pydefect 0.10.1 for the correction", "known_error": "Twenty-four acceptors' levels were 0.26 eV from measured ones on average, and mostly too deep, and localised holes were up to 0.8 eV too deep; formation energies were 0.5 eV off for Schottky and Frenkel pairs, nearly all in halides, and a like calculation of neutral oxygen vacancies was 0.8 eV off. All those tests but the oxygen vacancies' had VASP's energies for the supercells, and not our DFT code's. The cells weren't relaxed again in our DFT code, which would usually change the energies only slightly. A capture's relaxation and emission peak are more sensitive to that."}, "notes": ["Each charge's spin was chosen at a k-point that splits degenerate levels, and in PBEsol unless another came close there, so a higher one may be the true one. Only the nearest neighbours are listed, so longer bonds may be left out. HSE06 often makes so wide a gap too narrow, by a few tenths of an eV or, in the widest, by over 2 eV, so levels may lie further from one edge or both than is given, and one just inside the true gap may be missed. The edges' error also passes into the formation energies of charged states, and of those with a shallow or localised carrier.", "The remaining notes are on the crystal's structure and ground state.", "The gap in r²SCAN is typically 20 to 30% too narrow, by our tests."], "caution": "Some of these results are doubtful; see the notes after them.", "structure": {"cell": {"a": 8.221}, "sites": [["Ba", "8c", 0.25, 0.25, 0.25], ["Sc", "4a", 0, 0, 0], ["Sb", "4b", 0.5, 0.5, 0.5], ["O", "24e", 0.257, 0, 0]], "relaxed_in": "r²SCAN", "starting_structure": "a calculated one from the Materials Cloud three-dimensional crystals database, as copied in the data set Massive Atomic Diversity"}, "values": {"host_band_gap_eV": 5.34, "stable_charges": [0, -1], "further_charges_may_be_stable": true, "transition_levels": [{"charges": "0/-1", "above_valence_band_eV": 1.38, "below_conduction_band_eV": 3.97, "kind": "hole localised at the defect"}], "formation_energy_with_fermi_level_at_valence_band_top_eV": {"0": 2.89, "-1": 4.27}, "formation_energy_with_fermi_level_in_mid_gap_eV": 1.6, "growth_for_these_energies": {"favours_the_defect": "most", "chemical_potentials_from_elements_at_0_K_eV": {"Si": -7.48, "Sb": -3.99}, "in_equilibrium_with": ["O₂ gas at 1000 K and 1 bar", "solid Sc₂O₃ from the Materials Project", "solid Ba₂SiO₄ from the Materials Project"]}, "unpaired_electrons": {"0": 1, "-1": 0}, "capture_of_a_carrier": {"charge_before": 0, "captures": "electron", "zero_phonon_line_eV": 3.97, "relaxation_energy_eV": 1.23, "mean_phonon_energy_meV": 59, "huang_rhys_factor": 21.0, "classical_barrier_to_nonradiative_capture_eV": 1.53, "emission_peak_if_radiative_eV": 2.74, "emission_width_at_300_K_eV": 0.7}}, "ground_state": {"method": "r²SCAN", "program": "our DFT code", "energy_above_hull_meV_per_atom": 0, "magnetic_order": "none"}, "notes_on_the_results": {"notes": ["Charges from +3 to −1 were calculated, in a supercell of 60 atoms whose images lie 10.1 Å apart. There, at one mean-value k-point, away from Γ, VASP relaxed 17 defect structures with PBEsol, and then, with r²SCAN, the best at each charge that the defect held. A relaxation stops, often at its first step in the second functional, once it is predicted to gain under 4 meV more in the first or 8 meV in the second, and that gain is counted. One that runs out of steps may have up to 50 meV left. The size correction (after Kumagai and Oba) uses a static permittivity of 20.", "Aligned by the mean electrostatic potential, HSE06's valence-band top lies 0.79 eV below r²SCAN's, and its conduction-band bottom 0.46 eV above r²SCAN's, whose gap is 4.09 eV with the supercell's settings. These values leave out spin–orbit coupling, which hardly changes the ground state's gap. Unless it is said below, a deep level stays put while those edges move, so its depth changes by that edge's shift.", "The formation energies and levels are from single points in our DFT code with r²SCAN, at the same k-point, on the structures that VASP relaxed: the perfect cell's and the defect's at charges of +3, +2, +1, 0 and −1, and also as the trapped hole distorts it. The elements' energies are our DFT code's too, as the chemical potentials are. The structures, the spins, the orbitals that decide which states count and the relaxation that follows a capture are VASP's. So are r²SCAN's own gap and band edges above, and the energy by which the perfect crystal traps a carrier, which therefore compares only roughly with the energies here.", "At the level (0/−1) the hole is localised on a pair of O that were 2.65 Å apart. Its energy is taken from the orbital that it empties, in the distorted cell with that orbital filled, since r²SCAN would spread it out, and moves with the valence-band top from r²SCAN to HSE06.", "At a charge of −1, it has 6 O at 1.88 Å, where Sb had 6 O at 2.00 Å. At a charge of +1, with two unpaired electrons and 85% of the atoms' spin on six O, it has 6 O at 1.82 Å, where Sb had 6 O at 2.00 Å. At a charge of +2, with one unpaired electron and 63% of the atoms' spin on two O, it has 6 O at 1.80 Å, where Sb had 6 O at 2.00 Å. At a charge of 0 the defect has the localised hole. It is shared by two O, which close from 2.65 to 2.35 Å and hold 42% of its orbital each.", "At a charge of 0 the defect can capture an electron from the conduction-band bottom, which frees 3.97 eV. The atoms then move, by 2.3 amu^½ Å in mass-weighted distance, and give 1.23 eV to phonons, so the emission peaks at 2.74 eV. Of that relaxation, 0.41 eV is the correction for the cell's size, mostly for the ions' polarisation beyond it. The motion and its forces are only those within the cell. By the forces that set off that motion, the phonons' mean energy is 59 meV, and so the Huang–Rhys factor is 21. That makes the band 0.63 eV wide at half its height in the cold, and 0.70 eV at 300 K. The two states' parabolas cross 1.5 eV up, which is the classical barrier to capture without light. Any error in HSE06's gap passes into these energies. Stiff modes rule the phonons' mean energy, so the Huang–Rhys factor is a lower bound. The electron is taken from its band's edge, though by this method it first traps itself in this crystal, by 0.63 eV, which would lower the zero-phonon line by as much. In our tests in GaN, this method's emission peaks were 0.15 to 0.9 eV too low.", "At a charge of +2 the last hole lies on the host, is repelled by the defect, and is bound by less than the valence-band top moves from r²SCAN to HSE06, so that charge isn't counted. At a charge of +1, but for the move of the valence-band top to HSE06's, holes are bound hardly more deeply than in the perfect crystal, if at all, and may lie on the host. So that charge isn't counted. By this method a hole also traps itself in the perfect crystal, by 0.27 eV, so no more than the rest of its depth binds it to the defect. Whether a charge more positive than 0 is stable isn't known, since that turns on an energy that this method can't give.", "These numbers aren't settled, and are only for information. With the Fermi level at the valence-band top, the formation energy came out at 2.61 eV at a charge of +3, 1.28 eV at +2 and 1.92 eV at +1. Counted from the valence-band top, the runs put the level (+2/+1) at 0.64 eV and the level (+1/0) at 0.97 eV.", "O₂ is taken as no richer than at 1000 K and 1 bar, and all else is at 0 K. With the Fermi level less than 1.08 eV below the conduction-band bottom its energy is below zero, so it would form until it had pushed the Fermi level back."]}, "run_times": {"this_property": ["Our DFT code, HSE06 single point (10 atoms, 4×4×4 k-mesh): 12 s on 16 vCPUs (Intel Xeon).", "Our DFT code, r²SCAN single point with band energies (10 atoms, 5×5×5 k-mesh, bands at 4 k-points): 8 s on 4 vCPUs (Intel Xeon).", "Our DFT code, r²SCAN DFPT Γ-point phonons, permittivity and Born charges with their ground state (10 atoms, 4×4×4 k-mesh, further k-points of its own for the field's response): 37 s on 4 vCPUs (AMD EPYC).", "pydefect, finite-size charge corrections, 27 runs: 2 to 5 s each on 4 vCPUs, summing to 92 s.", "Our DFT code, r²SCAN single point, 7 runs (60 atoms, 1 k-point): from 17 s (charged cell) to 55 s (spin-polarised, charged cell) on 4 vCPUs (Intel Xeon), summing to 3.4 min.", "Our DFT code, r²SCAN single point with band energies (10 atoms, 5×5×5 k-mesh, bands at 16 k-points): 16 s on 4 vCPUs (Intel Xeon).", "Its runs, timed or not, include those on the perfect crystal, and any on an element, but not those behind its hull of competing phases."]}}